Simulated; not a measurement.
{"step": "SiHCl3* → SiHCl2* + Cl*", "covered_by": "CH3O*, 12 in the cell, or 7.9 a nm²", "face": "TaSi₂(10-12)", "about": "Part of a network of reactions for the thermal atomic layer deposition of TaSi2 on itself. The slab was cut from the crystal at rev-vdW-DF2's lattice (a = 4.800, c = 6.586 Å), and is 7.6 Å thick, with its lowest 52% of atoms held and Si outermost. In rev-vdW-DF2 it had the lowest surface energy of 24 endings of 6 low-index faces that aren't polar, each in its smallest cell, at chemical potentials midway between those of the film's equilibria with its two neighbouring solids. In rev-vdW-DF2's tests of this slab with Cl, CO and an adatom, a finer k-mesh than the energies' moved an energy of adsorption by up to 0.009 eV (0.6%), a wider cell (where the site was the same) by 0.01 eV (0.7%), and more held layers by 0.06 eV (3.8%), where the percentages are of those energies' mean size.", "method": "Plane-wave PAW DFT in our DFT code. rev-vdW-DF2 made the structures and vibrations, from starts that learned potentials proposed, and r²SCAN+rVV10, optB88-vdW and RPBE are single points on those structures. optB88-vdW is close kin to rev-vdW-DF2, so their agreement shows little. RPBE has no dispersion, so it binds large fragments too weakly, to the slab and to each other. A star marks what is adsorbed. Energies are electronic, with no zero-point energy unless they say so. PET-MAD ran with D3 dispersion. The slab is Ta27Si60, with its lowest 45 atoms held, in a cell of 1.53 nm² by 27.5 Å, with a dipole correction. Its k-mesh is 2×2 shifted for structures and 3×3 shifted for energies, which are extrapolated from a Gaussian smearing of 0.2 eV. Each energy had a search for lower electronic states. rev-vdW-DF2's also tested for a magnet, and the other methods have spin only where it found one. In a bond or a structure the slab's atoms are marked (s) and the layer's (l), and z is from the slab's highest atom under the layer alone. Atoms count as bonded within 1.22 times the sum of their covalent radii plus 0.1 Å, and hollows of different stacking aren't told apart. Wavenumbers are with the slab held still, so by the reduced mass the stretch of a bond to one of its atoms is too low, by up to about half where that atom is much the lighter. The layer is held still too, so the stretch of a heavy atom's bond to one of its light atoms can be several times too low. The layer's copies are spectators, and whatever the equation names is added to them. Every structure has that same count, which stay whole on the slab but are arranged anew, and its energy is taken against the layer alone, as its own search arranged it, which needn't be the lowest way. What is added can squeeze the spectators into the rest of a small cell, which can cost more than on a wide face at this coverage. Only a metal atom that is added, bare or in a complex, may bond to spectators, and not if one of its ligands is their like. Any other bond to one counts as another species, and so as another step. Whether such a layer would form, or last at a process's temperature, isn't tested here. Each reactant and product is at its lowest found, in a cell of its own with the whole layer. But SiHCl3* was sought by landing the free molecule, so a lower form may lie behind a barrier. A path may pass through such a form, and the values still count from the given one.", "the_layer_alone_in_rev-vdW-DF2": {"copies_by_their_bonds": {"O to 1 Si and 1 Ta": 7, "O to 1 Si": 5}, "it_rebuilds_the_face": "It moves atoms of the slab by up to about 1.5 Å."}, "search": "The learned potential PET-MAD began 18 scans and 40 guesses with the bonds half made, tried tops in 64 further arrangements of the spectators, and refined the lowest. DFT tried 3 of its lowest paths, and a lower one may exist. Moves between sites, of the spectators too, are taken to be faster than the step.", "known_errors": ["Against 15 barriers of small molecules on Ru, Rh, Ir and NiAl, derived from measurements (three are those of functionals that match molecular beams, one of them RPBE), the mean absolute error was 0.41 eV (46% of the mean size) in rev-vdW-DF2, 0.50 (55%) in r²SCAN+rVV10, 0.35 (39%) in optB88-vdW and 0.16 (18%) in RPBE. On average rev-vdW-DF2 put the 7 from the gas 0.56 eV (77%) too low, the 5 splittings on the surface 0.29 eV (31%) too low and the 3 recombinations 0.28 eV (22%) too high. In rev-vdW-DF2, 29 differences between them of over 0.2 eV (0.87 on average) were 58% off, and 86% had the right sign. So rev-vdW-DF2 missed our pass mark (0.2 eV and 25%, with differences under 50% off and 85% right in sign). RPBE met it. Trends between faces are barely tested. No measured case had a halogen, a precursor or a large ligand, or was on Mo or a silicide.", "That check is of clean faces. Among spectators only two values were checked, water's binding among O on Ru and CO's barrier to burning among O on Rh (with 0.44 of a layer, against the measured 0.5), and the mean absolute error was 0.18 eV (20% of the mean size) in rev-vdW-DF2, 0.33 (37%) in r²SCAN+rVV10, 0.18 (21%) in optB88-vdW and 0.27 (30%) in RPBE. These are too few for a pass.", "A lower arrangement may exist. A fragment that is no step's reactant has seldom had such a start.", "Of 161 random states and tops on covered faces, a search twice as long from another seed found one lower by over 0.1 eV for 29 (18%), by 1.12 eV at most, and only a higher one for 25. It found one for 1 of the 2 that had none.", "In 14 random cases with no spin in the narrower cells, VASP's r²SCAN+rVV10 gave the saddles' heights over their two ends within 0.008 eV of this program's on average (1.0% of their mean size), and 0.04 eV at worst."], "outcome": "The top is a saddle that was converged on DFT's forces, with a negative curvature along its mode. DFT relaxations from its two sides gave the structures before and after it. Those could stop at 0.05 eV/Å, so either may be a shelf and no true minimum.", "top_above_the_reactants_eV": {"covered": {"rev-vdW-DF2": 0.88, "r²SCAN+rVV10": 1.07, "optB88-vdW": 0.85, "RPBE": 1.21, "range": "0.36 eV, 36% of their mean size (0.22 eV without RPBE)"}}, "top_above_the_free_molecule_eV": {"covered": {"r²SCAN+rVV10": 0.57, "optB88-vdW": 0.2, "RPBE": 1.44, "signs": "agree"}, "clean": {"r²SCAN+rVV10": 0.13, "optB88-vdW": 0.03, "RPBE": 0.86}}, "top_above_the_products_eV": {"covered": {"rev-vdW-DF2": 0.82, "r²SCAN+rVV10": 1.11, "optB88-vdW": 0.66, "RPBE": -0.38, "range": "1.49 eV, 201% of their mean size (0.45 eV without RPBE)"}, "clean": {"r²SCAN+rVV10": 1.61, "optB88-vdW": 1.37, "RPBE": 1.14}}, "reaction_energy_eV": {"covered": {"rev-vdW-DF2": 0.06, "r²SCAN+rVV10": -0.04, "optB88-vdW": 0.19, "RPBE": 1.59, "range": "1.63 eV, 347% of their mean size (0.23 eV without RPBE)", "signs": "differ"}}, "rates": {"about": "By transition-state theory, at kT/h over the highest in free energy of the top and the two sides, with no tunnelling, diffusion or count of equivalent paths. Where two fragments meet, a constant is per site, and is to be multiplied by both coverages. The adsorbate's atoms vibrate harmonically on a rigid slab, with imaginary modes and those under 50 cm⁻¹ raised to that, which understates the entropy of what is loosely bound. They leave out the layer's own vibrations and the entropy of its arrangements.", "°C": [200, 300, 400], "forward": {"rev-vdW-DF2_zero_point_change_to_the_top_eV": -0.07, "rev-vdW-DF2_prefactor_over_the_top_at_300_°C_per_s": "9.8e+12", "log10_rate_constant_per_s": {"rev-vdW-DF2": [4.3, 5.9, 7.0], "r²SCAN+rVV10": [2.3, 4.2, 5.6], "optB88-vdW": [4.6, 6.2, 7.2], "RPBE": [-5.3, -2.4, -0.3], "range": [9.9, 8.6, 7.5], "range_without_RPBE": [2.3, 2.0, 1.6]}}, "backward": {"rev-vdW-DF2_zero_point_change_to_the_top_eV": -0.03, "rev-vdW-DF2_prefactor_over_the_top_at_300_°C_per_s": "8.2e+14", "log10_rate_constant_per_s": {"rev-vdW-DF2": [6.4, 8.0, 9.0], "r²SCAN+rVV10": [3.3, 5.4, 6.8], "optB88-vdW": [8.1, 9.4, 10.2], "RPBE": [13.0, 13.1, 13.1], "range": [9.7, 7.7, 6.3], "range_without_RPBE": [4.8, 4.0, 3.4]}}, "from_the_gas": {"about": "Of an ideal gas that is trapped at every collision, and then either leaves or takes this step, on 15 sites a nm². It assumes a free way to where the path begins, which may be a ready hole in the layer, so the real chance may be orders of magnitude lower.", "collisions_per_site_and_s_at_10_Pa": [6900.0, 6300.0, 5800.0], "log10_chance_per_collision_if_the_way_in_is_free": {"rev-vdW-DF2": [-7.2, -6.3, -5.7], "r²SCAN+rVV10": [-9.0, -7.8, -6.9], "optB88-vdW": [-5.0, -4.5, -4.1], "RPBE": [-24.4, -20.9, -18.3], "range": [19.4, 16.4, 14.2], "range_without_RPBE": [4.0, 3.3, 2.8]}}}, "in_rev-vdW-DF2": {"apart": {"SiHCl3*": "it lies clear of the slab", "Cl*": "Cl to 1 Si", "SiHCl2*": "Si to 1 Si and 2 Ta; H to 1 Ta"}, "along_the_path": {"before": {"eV_against_the_top_on_the_structures_mesh": -0.8, "parting_Si2–Cl4_Å": 2.04, "bonded": "it lies clear of the slab"}, "top": {"eV_against_the_top_on_the_structures_mesh": 0.0, "parting_Si2–Cl4_Å": 2.71, "bonded": "Cl to 1 Si"}, "after": {"eV_against_the_top_on_the_structures_mesh": -0.08, "parting_Si2–Cl4_Å": 3.36, "bonded": "Cl to 1 Si"}}, "at_the_top": {"bonds_to_the_slab_Å": {"Cl4–Si(s)": [2.33]}, "own_bonds_Å": {"Cl1–Si2": 2.13, "Si2–H3": 1.52, "Si2–Cl4": 2.71, "Si2–Cl5": 2.12}, "bader_charge_e": -0.85, "bader_charges_e": {"Cl1": -0.74, "Si2": 1.88, "H3": -0.62, "Cl4": -0.61, "Cl5": -0.75}, "work_function_eV": {"the_layer_alone": 2.87, "with_it": 4.07}, "wavenumbers_cm-1": "130i 17 29 38 50 53 118 143 160 167 422 463 618 692 1973", "to_the_nearest_spectators_Å": ["Cl4–H(l) 2.53", "Cl4–H(l) 2.59", "Cl4–H(l) 2.93"], "structure_Å": "Cl1 0.00 0.00 4.52; Si2 -0.37 1.91 3.65; H3 -1.46 2.46 4.55; Cl4 -0.28 2.06 0.95; Cl5 1.28 3.12 4.22; Si(s) 0.07 2.62 -1.29; H(l) -1.47 4.25 1.43; H(l) 1.22 4.16 1.22; H(l) -3.16 1.53 0.89"}}, "notes": ["The two faces' tops are bound in unlike ways, so their difference includes a change of path.", "Where a top lies below the reactants or the products, the barrier is only the rise to the higher of those.", "In RPBE the reactant lies above the free molecule at this structure, so barriers and rates from that state mean little there."], "doubts": ["Some of these results are doubtful; see the notes after them."], "notes_on_the_results": {"doubts": ["SiHCl3*, with the layer, moves an atom of the slab by about 1.95 Å, so it doesn't simply lie on the face as that was cut.", "In rev-vdW-DF2 1 of 6 starts of SiHCl3* didn't stay as they were. The lowest of those moved an atom of the surface by 2.1 Å, 0.49 eV above the given state.", "Cl*, with the layer, moves an atom of the slab by about 1.62 Å, so it doesn't simply lie on the face as that was cut.", "In rev-vdW-DF2 1 of 2 starts of Cl* didn't stay as they were. The lowest of those moved an atom of the surface by 2.2 Å, 0.59 eV below the given state, which may be short-lived.", "SiHCl2*, with the layer, moves an atom of the slab by about 0.99 Å, so it doesn't simply lie on the face as that was cut.", "In rev-vdW-DF2 1 of 5 starts of SiHCl2* on the clean face didn't stay as they were. The lowest of those became SiCl* + Cl* + H*, 0.55 eV below the given state, which may be short-lived.", "The top, with the layer, moves an atom of the slab by about 1.95 Å, so it doesn't simply lie on the face as that was cut.", "Past the top one product has yet to bond to the surface. DFT didn't follow the rest of the way, so the barrier may be too low."]}, "run_times": ["a search for a fragment's layers with the learned potential PET-MAD (197 atoms): 11,168 s on 16 vCPUs (AMD EPYC).", "anneals by molecular dynamics, and relaxations with a learned potential, and not DFT (147 atoms): 72 s on one shared H100.", "relaxations with a learned potential, and not DFT (147 atoms): 4 s on one shared H100.", "rev-vdW-DF2 relaxation of a slab in our DFT code, 5 runs (147 atoms): 308 to 1,504 s each on 16 vCPUs (AMD EPYC, Intel Xeon).", "rev-vdW-DF2 single point on a slab in our DFT code, with a search for lower electronic states, 6 runs (147 to 152 atoms): 39 to 1,371 s each on 16 vCPUs (AMD EPYC, Intel Xeon).", "a search for a fragment's poses with the learned potential PET-MAD (92 atoms): 491 s on 16 vCPUs (AMD EPYC).", "a search for a step's saddles with the learned potential PET-MAD, 2 runs (92 to 152 atoms): 4,410 to 5,249 s each on 16 vCPUs (AMD EPYC, Intel Xeon).", "a search for a fragment's poses among spectators with the learned potential PET-MAD (152 atoms): 1,493 s on 16 vCPUs (AMD EPYC).", "rev-vdW-DF2 search for a saddle and its ends in our DFT code, with the learned potential PET-MAD choosing the steps (152 atoms): 3,144 s on 16 vCPUs (Intel Xeon).", "r²SCAN+rVV10 single point on a slab in our DFT code, with a search for lower electronic states, 3 runs (147 to 152 atoms): 220 to 883 s each on 16 vCPUs (AMD EPYC, Intel Xeon).", "optB88-vdW single point on a slab in our DFT code, with a search for lower electronic states, 3 runs (147 to 152 atoms): 89 to 154 s each on 16 vCPUs (AMD EPYC, Intel Xeon).", "RPBE single point on a slab in our DFT code, with a search for lower electronic states, 3 runs (147 to 152 atoms): 68 to 174 s each on 16 vCPUs (AMD EPYC, Intel Xeon).", "rev-vdW-DF2 force constants of an adsorbate by finite differences in our DFT code (152 atoms): 1,806 s on 16 vCPUs (Intel Xeon)."]}